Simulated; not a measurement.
{"material": "amorphous SiO₂/largely crystalline HfO₂ with an oxide layer of 75% Ca and 25% Li", "family": "dipole layers between amorphous silica and largely crystalline hafnia", "design": {"dopant": "Ca", "codopant": "Li", "share": 25}, "added_cations_1e14_per_cm2": {"Ca": 5.44, "Li": 1.81}, "method": "Learned potentials made this structure. NEP89 quenched the two films, and PET-MAD relaxed them, and then, with every mass set to 25 u, melted the middle of the stack at 5000 K, held it at 3200 K for 4.5 ps, cooled it to 1400 K in 9 ps and then to 100 K, and relaxed it. r²SCAN at 500 eV (PAW, Γ point, dipole correction) then relaxed it for up to 12 steps, towards 0.12 eV/Å. Atoms tagged 0 stayed where the potentials put them, and those tagged 2 moved as one body. The undoped stacks' and crystalline oxides' values were calculated beforehand in the DFT code, with the same PAW files. A threshold shift is the vacuum step of a blank, which is the same stack with a layer of HfO₂, less this stack's.", "check_against_measurements": "This method missed its check: for six elements, differences between mean shifts were 0.32 V off, where 0.25 was allowed and predicting no change gives 0.44. That supports a large change's direction, and not its size. The other quantities are unchecked. No measured shift was compared for Ca. No measured shift was compared for Li.", "limits": "There is no silicon channel, gate metal or fixed charge, and the layer was put at the interface by hand. The potentials have no explicit long-range electrostatics. PET-MAD's energies favour large dipoles more than r²SCAN's do, so it probably exaggerates differences between layers. The slab's free faces can set its gap. The melt's height is fixed by an assumed volume for each oxide, which the added thickness mostly repeats.", "note": "This is one small glass. Its step scatters from glass to glass by 0.6 to 1.2 V, depending on the layer, so only the mean of many is a prediction. A state's shares are as the DFT code divides it among the atoms, and another division would give other shares.", "zero_of_the_shifts": "The blank only adds HfO₂ to HfO₂, which should shift nothing, yet its vacuum step lies 0.26 ± 0.05 V from that of the stack with no layer, for an unknown cause. So the zero of these shifts is unsure by about that much, and those from the blank were mostly more negative than the measured ones.", "threshold_shift_of_all_cells_V": {"mean": -0.834, "standard_error": 0.082, "cells": 124, "mean_from_the_stack_with_no_layer": -0.563}, "r2SCAN": {"vacuum_step_hafnia_less_silica_eV": 1.036, "slab_gap_eV": 3.19, "highest_filled_state_shares": {"O": 0.94, "Si": 0.0, "Hf": 0.03, "Li": 0.0, "Ca": 0.03}, "lowest_empty_state_shares": {"O": 0.67, "Si": 0.23, "Hf": 0.0, "Li": 0.08, "Ca": 0.01}, "threshold_shift_V": -2.681, "largest_force_left_eV_per_angstrom": 0.178, "dopants": {"Ca": {"effective_coordination_number": 4.0, "oxygen_bond_angstrom": 2.268, "share_of_its_oxygens_on_Si": 0.47, "share_of_its_oxygens_on_Hf": 0.58}, "Li": {"effective_coordination_number": 2.47, "oxygen_bond_angstrom": 1.952, "share_of_its_oxygens_on_Si": 0.5, "share_of_its_oxygens_on_Hf": 0.5}}, "Si_O_Si_bridges": 45, "oxygens_on_one_Si": 6, "O_O_bonds": 0}, "structure_from_the_learned_potentials": {"cell_angstrom": [10.5, 10.5, 28.0], "elements": "O Si Si O O Si Si O O Si O O Si O O O O O Si O O O O O O O O O Si O O Si O O O Si Si O O O Si O O O Si O O Si O O Si Si Si O Si O O O O Si O O Si Si Si O Si Si O O O O O O Hf O Hf Hf O O O O Hf Hf O Hf O O O O O O Hf Hf O O Hf Hf O O Hf O O Hf Hf O O O O Hf Hf O O Hf O O Hf O O O O O Hf O O Hf O Hf O Hf O O O O Hf O O O Hf O O O O Hf O Li Ca O Li Ca Ca Ca O O O O O Ca Ca", "tags": "011101000001011010001111010101010000000011110111101000111001010111011001112211222121221112221211221122122221111211211122121212111222221211221121111111111111111", "positions_angstrom": [[0.079, 10.281, 7.664], [10.024, 2.674, 10.414], [7.393, 5.895, 10.578], [0.813, 3.505, 9.796], [1.404, 2.57, 7.461], [7.331, 3.5, 8.991], [5.028, 10.358, 7.029], [2.867, 2.865, 5.35], [10.083, 4.404, 7.684], [9.795, 4.608, 6.073], [2.537, 8.238, 8.433], [8.766, 2.932, 9.426], [1.362, 2.436, 5.839], [7.388, 8.741, 12.644], [4.747, 1.178, 10.738], [9.0, 10.304, 5.505], [7.321, 7.457, 10.176], [5.268, 10.115, 8.608], [1.043, 3.939, 8.26], [8.203, 4.44, 5.722], [8.761, 9.284, 9.473], [2.315, 8.36, 12.424], [9.917, 2.771, 11.946], [0.833, 9.218, 10.05], [4.459, 1.349, 6.725], [10.122, 10.382, 12.422], [0.972, 0.906, 5.449], [4.196, 9.214, 10.87], [0.024, 10.211, 6.027], [3.505, 5.973, 12.182], [4.045, 9.175, 6.496], [5.558, 2.411, 11.416], [6.815, 3.069, 7.505], [0.403, 8.743, 5.506], [2.076, 5.134, 7.866], [9.358, 0.05, 8.717], [3.682, 5.298, 8.088], [0.218, 3.483, 5.312], [10.279, 6.094, 5.623], [7.656, 1.917, 5.386], [3.205, 9.7, 12.086], [2.545, 6.615, 14.482], [8.89, 5.573, 11.215], [4.413, 3.581, 11.771], [0.621, 7.326, 6.246], [4.049, 5.327, 9.669], [6.411, 2.015, 12.696], [5.28, 10.238, 10.21], [6.789, 10.034, 10.707], [2.228, 7.192, 6.035], [10.174, 6.615, 11.392], [4.264, 2.882, 6.196], [7.805, 0.562, 6.25], [8.265, 0.832, 7.796], [0.55, 10.388, 11.17], [6.321, 3.034, 10.126], [7.356, 5.136, 9.129], [6.435, 10.212, 6.246], [4.238, 3.925, 7.454], [2.28, 6.825, 12.942], [4.31, 6.599, 7.334], [0.724, 6.659, 10.116], [3.308, 7.849, 7.044], [4.484, 5.115, 11.208], [1.106, 7.921, 9.142], [10.219, 0.962, 9.961], [7.058, 3.302, 5.934], [7.879, 8.77, 11.089], [2.074, 0.329, 11.591], [5.545, 3.432, 5.317], [0.199, 7.421, 7.83], [0.713, 6.266, 12.628], [9.699, 7.355, 18.855], [3.351, 3.666, 15.147], [4.206, 3.734, 21.162], [0.324, 3.736, 22.636], [5.942, 8.965, 18.511], [3.14, 7.231, 17.497], [5.622, 5.489, 20.679], [3.092, 5.484, 20.874], [2.766, 0.232, 22.685], [6.059, 5.556, 11.464], [6.87, 1.983, 22.262], [0.656, 5.381, 18.579], [8.343, 5.484, 20.874], [6.871, 8.982, 22.263], [4.506, 8.918, 17.03], [1.715, 0.354, 18.565], [7.12, 2.081, 16.816], [8.015, 7.232, 22.686], [5.575, 3.737, 22.634], [5.619, 1.986, 20.677], [3.329, 3.825, 17.166], [1.621, 8.981, 22.264], [7.324, 8.881, 16.896], [9.731, 3.692, 19.041], [1.621, 5.482, 22.265], [4.208, 7.234, 21.164], [8.122, 0.272, 14.896], [8.958, 3.847, 15.133], [1.621, 1.983, 22.262], [0.325, 0.236, 22.636], [4.544, 5.584, 16.91], [9.458, 3.734, 21.162], [9.457, 7.235, 21.163], [0.324, 7.238, 22.638], [0.37, 1.987, 20.679], [9.699, 1.909, 17.012], [9.684, 0.186, 19.072], [8.476, 7.167, 17.107], [5.94, 5.485, 18.518], [3.093, 8.983, 20.874], [1.983, 8.833, 17.024], [8.443, 3.705, 17.056], [8.016, 0.232, 22.685], [1.685, 3.443, 18.283], [8.324, 0.268, 16.934], [4.441, 3.838, 18.954], [2.766, 7.23, 22.687], [3.092, 1.985, 20.873], [9.266, 7.18, 15.275], [8.342, 8.984, 20.874], [3.259, 0.091, 17.294], [2.767, 3.733, 22.688], [2.012, 5.552, 17.007], [9.456, 0.234, 21.161], [4.494, 0.184, 19.042], [5.856, 1.996, 18.488], [6.972, 0.255, 18.561], [4.206, 0.234, 21.162], [5.574, 0.238, 22.635], [0.372, 5.488, 20.68], [8.343, 1.985, 20.872], [5.574, 7.237, 22.638], [0.506, 9.007, 18.528], [0.371, 8.987, 20.678], [9.936, 9.418, 16.832], [4.441, 7.203, 19.036], [6.871, 5.482, 22.264], [5.621, 8.987, 20.68], [6.974, 7.211, 18.775], [6.974, 3.739, 18.708], [8.017, 3.732, 22.687], [0.356, 1.9, 18.612], [9.429, 8.02, 11.561], [0.985, 9.901, 15.859], [4.471, 5.409, 14.644], [4.287, 1.939, 17.134], [8.582, 7.593, 8.61], [9.18, 8.934, 13.976], [6.247, 10.367, 13.648], [8.626, 2.222, 13.712], [3.998, 10.348, 13.301], [1.716, 7.195, 18.917], [2.247, 0.713, 15.7], [9.819, 5.39, 17.164], [7.264, 5.513, 16.872], [0.121, 5.466, 15.08], [2.936, 1.786, 14.022]]}, "structure_after_r2SCAN": {"cell_angstrom": [10.5, 10.5, 28.0], "elements": "O Si Si O O Si Si O O Si O O Si O O O O O Si O O O O O O O O O Si O O Si O O O Si Si O O O Si O O O Si O O Si O O Si Si Si O Si O O O O Si O O Si Si Si O Si Si O O O O O O Hf O Hf Hf O O O O Hf Hf O Hf O O O O O O Hf Hf O O Hf Hf O O Hf O O Hf Hf O O O O Hf Hf O O Hf O O Hf O O O O O Hf O O Hf O Hf O Hf O O O O Hf O O O Hf O O O O Hf O Li Ca O Li Ca Ca Ca O O O O O Ca Ca", "tags": "011101000001011010001111010101010000000011110111101000111001010111011001112211222121221112221211221122122221111211211122121212111222221211221121111111111111111", "positions_angstrom": [[0.079, 10.281, 7.664], [10.046, 2.681, 10.408], [7.374, 5.88, 10.587], [0.833, 3.505, 9.791], [1.404, 2.57, 7.461], [7.323, 3.462, 9.01], [5.028, 10.358, 7.029], [2.867, 2.865, 5.35], [10.083, 4.404, 7.684], [9.795, 4.608, 6.073], [2.537, 8.238, 8.433], [8.784, 2.934, 9.432], [1.362, 2.436, 5.839], [7.213, 8.612, 12.519], [4.623, 1.156, 10.64], [9.0, 10.304, 5.505], [7.304, 7.417, 10.087], [5.268, 10.115, 8.608], [1.043, 3.939, 8.26], [8.203, 4.44, 5.722], [8.746, 9.275, 9.429], [2.228, 8.288, 12.279], [9.997, 2.776, 11.95], [0.79, 9.22, 9.999], [4.459, 1.349, 6.725], [9.978, 10.37, 12.323], [0.972, 0.906, 5.449], [4.18, 9.181, 10.86], [0.024, 10.211, 6.027], [3.436, 5.92, 12.113], [4.045, 9.175, 6.496], [5.48, 2.326, 11.372], [6.815, 3.069, 7.505], [0.403, 8.743, 5.506], [2.076, 5.134, 7.866], [9.358, 0.05, 8.717], [3.682, 5.298, 8.088], [0.218, 3.483, 5.312], [10.279, 6.094, 5.623], [7.656, 1.917, 5.386], [3.128, 9.629, 12.039], [2.789, 6.775, 14.43], [8.881, 5.573, 11.226], [4.386, 3.548, 11.668], [0.621, 7.326, 6.246], [4.067, 5.345, 9.641], [6.254, 1.817, 12.633], [5.246, 10.226, 10.21], [6.783, 10.04, 10.61], [2.228, 7.192, 6.035], [10.165, 6.626, 11.388], [4.264, 2.882, 6.196], [7.805, 0.562, 6.25], [8.265, 0.832, 7.796], [0.482, 10.363, 11.13], [6.329, 2.918, 10.111], [7.328, 5.088, 9.154], [6.435, 10.212, 6.246], [4.238, 3.925, 7.454], [2.299, 6.803, 12.94], [4.31, 6.599, 7.334], [0.722, 6.655, 10.119], [3.308, 7.849, 7.044], [4.461, 5.094, 11.183], [1.102, 7.91, 9.141], [10.213, 0.972, 9.933], [7.058, 3.302, 5.934], [7.793, 8.743, 11.025], [2.003, 0.288, 11.555], [5.545, 3.432, 5.317], [0.199, 7.421, 7.83], [0.694, 6.271, 12.648], [9.108, 7.069, 18.264], [3.175, 3.633, 14.546], [3.563, 3.502, 20.5], [-0.319, 3.505, 21.974], [5.248, 8.728, 17.865], [2.544, 7.052, 16.599], [4.978, 5.257, 20.017], [2.449, 5.252, 20.212], [2.123, 0.001, 22.022], [6.034, 5.538, 11.46], [6.227, 1.751, 21.6], [0.043, 5.188, 17.904], [7.7, 5.253, 20.212], [6.228, 8.751, 21.6], [3.906, 8.779, 16.301], [1.082, 0.089, 17.921], [6.584, 1.737, 16.306], [7.372, 7.001, 22.024], [4.932, 3.505, 21.972], [4.976, 1.755, 20.015], [2.744, 3.645, 16.497], [0.978, 8.75, 21.602], [6.629, 8.738, 16.187], [9.102, 3.447, 18.373], [0.977, 5.251, 21.602], [3.564, 7.002, 20.501], [7.968, 0.02, 14.586], [8.233, 3.588, 14.597], [0.977, 1.751, 21.6], [-0.318, 0.005, 21.973], [3.923, 5.352, 16.433], [8.815, 3.502, 20.5], [8.814, 7.004, 20.5], [-0.319, 7.007, 21.976], [-0.273, 1.756, 20.016], [9.202, 1.677, 16.383], [9.06, -0.022, 18.385], [7.864, 6.976, 16.502], [5.312, 5.281, 17.933], [2.45, 8.751, 20.212], [1.348, 8.72, 16.25], [7.832, 3.438, 16.532], [7.373, 0.001, 22.023], [1.098, 3.286, 17.694], [7.809, 0.017, 16.631], [3.825, 3.565, 18.311], [2.122, 6.999, 22.025], [2.449, 1.754, 20.211], [8.509, 6.824, 14.629], [7.699, 8.753, 20.212], [2.64, -0.085, 16.624], [2.123, 3.501, 22.026], [1.336, 5.294, 16.232], [8.813, 0.003, 20.499], [3.815, -0.034, 18.365], [5.217, 1.756, 17.883], [6.319, -0.023, 18.082], [3.563, 0.003, 20.499], [4.931, 0.006, 21.973], [-0.272, 5.257, 20.018], [7.7, 1.753, 20.21], [4.931, 7.005, 21.976], [-0.025, 8.707, 17.902], [-0.272, 8.755, 20.016], [9.253, 8.926, 16.31], [3.806, 7.062, 18.312], [6.228, 5.251, 21.602], [4.978, 8.755, 20.017], [6.38, 7.013, 18.085], [6.348, 3.527, 18.064], [7.373, 3.501, 22.024], [-0.147, 1.73, 17.985], [9.385, 8.016, 11.496], [0.118, 10.317, 15.543], [4.833, 5.108, 14.457], [3.747, 1.725, 16.458], [8.512, 7.608, 8.577], [9.056, 8.742, 13.829], [5.966, 9.861, 13.994], [8.432, 1.808, 13.38], [3.832, 10.263, 13.3], [1.134, 6.974, 18.104], [1.55, 0.909, 15.255], [9.126, 5.178, 16.556], [6.546, 5.285, 16.172], [-0.676, 5.094, 14.451], [2.645, 1.752, 13.607]]}, "run_times": ["melt and quench of 2 cells with the learned potential PET-MAD, 64 runs (159 atoms): 1,928 to 5,851 s each on 4 vCPUs (AMD EPYC, Intel Xeon).", "r²SCAN relaxation, 124 runs (159 atoms): 124 to 1,254 s each on 16 vCPUs (AMD EPYC, Intel Xeon).", "HSE06 single point, 4 runs (159 atoms): 362 to 1,818 s each on 16 vCPUs (AMD EPYC, Intel Xeon)."]}